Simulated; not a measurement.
{"fragment": "CH2C(CH2)NC", "formula": "C4H4N", "face": "δ-Ni₂Si(100)", "about": "Part of a network of reactions for the thermal atomic layer deposition of Ni2Si on itself. The slab was cut from the crystal at rev-vdW-DF2's lattice (a = 5.016, b = 3.715, c = 7.040 Å), and is 6.9 Å thick, with its lowest 44% of atoms held and Ni outermost. In rev-vdW-DF2 it had the lowest surface energy, by only 1 to 3%, of 57 endings of 9 low-index faces that aren't polar, each in its smallest cell, at chemical potentials midway between those of the film's equilibria with its two neighbouring solids. In rev-vdW-DF2's tests of this slab with Cl, CO and an adatom, a finer k-mesh than the energies' moved an energy of adsorption by up to 0.007 eV (0.5%), a wider cell (where the site was the same) by 0.009 eV (0.7%), and more held layers by 0.07 eV (5.0%), where the percentages are of those energies' mean size. The film is taken to be this form of the crystal, though it may grow in another, or be amorphous.", "method": "Plane-wave PAW DFT. rev-vdW-DF2 made the structures and vibrations, from starts that learned potentials proposed, and r²SCAN+rVV10, optB88-vdW and RPBE are single points on those structures. optB88-vdW is close kin to rev-vdW-DF2, so their agreement shows little, and RPBE has no dispersion, so it binds large fragments too weakly. A star marks what is adsorbed. Each fragment is alone in its cell on a clean face, where a film that grows is crowded and rough. Energies are electronic, with no zero-point energy unless they say so. The slab is Ni48Si24, with its lowest 32 atoms held, in a cell of 1.05 nm² by 22.5 Å, with a dipole correction. Its k-mesh is 2×2 shifted for structures and 3×3 for energies, which are extrapolated from a Gaussian smearing of 0.2 eV. Each energy had a search for lower electronic states. rev-vdW-DF2's also tested for a magnet, and the other methods have spin only where it found one. Free molecules and solids were relaxed in rev-vdW-DF2 too, in cells and meshes of their own, and each method has one cutoff for them and the slab. Atoms count as bonded within 1.22 times the sum of their covalent radii plus 0.1 Å, and hollows of different stacking aren't told apart. Wavenumbers are with the slab held still, so by the reduced mass the stretch of a bond to one of its atoms is too low, by up to about half where that atom is much the lighter.", "search": "The learned potential PET-MAD relaxed 112 starts, which were made by docking it at random sites. It then tried 96 changes to the lowest. Another learned potential relaxed 144 more starts. DFT relaxed 5 of the proposed structures.", "known_errors": ["Against 9 binding energies of H, O and small molecules on Ru, Rh and Ir, derived from measurements, the mean absolute error was 0.33 eV (29% of the mean size) in rev-vdW-DF2, 0.49 (43%) in r²SCAN+rVV10, 0.33 (29%) in optB88-vdW and 0.29 (25%) in RPBE. In rev-vdW-DF2, all of them were too strong. RPBE's error is mostly that of NH₃ and two alkanes, which it binds too weakly or not at all. In rev-vdW-DF2, 7 differences between them of over 0.2 eV (0.61 on average) were 25% off, and 100% had the right sign. So rev-vdW-DF2 missed our pass mark (0.2 eV and 25%, with differences under 50% off and 85% right in sign). Trends between faces are barely tested. No measured case had a halogen, a precursor or a large ligand, or was on Mo or a compound.", "A random 75 early fragments were searched again, about three times as hard and from another seed. In rev-vdW-DF2 that found a state over 0.1 eV lower (3% of a mean formation energy) in 6 of them, by at most 0.8 eV. The larger ones among them had had about 50 to 65 starts on PET-MAD, where later ones have 112."], "first_starts_that_became_something_else_on_PET-MAD": {"cyclo[C(CH2)CH2CN]*": 3, "cyclo[C(NC)CH2CH2]*": 1}, "formation_energy_eV": {"reaction": "4 CH4(g) + NH3(g) → CH2C(CH2)NC* + 7.5 H2(g)", "rev-vdW-DF2": 4.83, "r²SCAN+rVV10": 5.37, "optB88-vdW": 4.79, "RPBE": 6.35, "range": "1.56 eV, 29% of their mean size (0.58 eV without RPBE)", "signs": "agree"}, "in_rev-vdW-DF2": {"bonded": "C to 1 Ni (×4)", "bonds_to_the_slab_Å": {"C1–Ni(s)": [1.78], "C3–Ni(s)": [2.12], "C4–Ni(s)": [2.04], "C7–Ni(s)": [2.05]}, "own_bonds_Å": {"C1–N2": 1.2, "N2–C3": 1.41, "C3–C4": 1.41, "C4–H5": 1.09, "C4–H6": 1.09, "C3–C7": 1.46, "C7–H8": 1.1, "C7–H9": 1.1}, "bader_charge_e": -0.41, "bader_charges_e": {"C1": 0.68, "N2": -1.36, "C3": 0.31, "C4": -0.11, "H5": 0.06, "H6": 0.04, "C7": -0.13, "H8": 0.05, "H9": 0.04}, "work_function_eV": {"clean": 4.95, "with_it": 4.7}, "d_band_centre_of_the_bonded_atoms_when_clean_eV": -1.43, "largest_move_of_a_slab_atom_Å": 0.4, "wavenumbers_cm-1": "71 101 132 295 305 342 354 372 429 494 574 653 716 802 852 912 955 1009 1236 1320 1401 1443 1884 2982 3038 3065 3132", "poses_and_their_eV_above_it_on_the_structures_mesh": [["C to 1 Ni (×4)", 0.0], ["C to 2 Ni; C to 1 Ni (×3)", 0.11], ["C to 1 Ni (×3); C to 1 Si", 0.2]], "structure_Å": "C1 0.00 0.00 1.56; N2 0.86 -0.50 2.24; C3 2.02 -1.28 2.01; C4 1.90 -2.68 2.11; H5 0.97 -3.09 2.51; H6 2.80 -3.27 2.26; C7 3.25 -0.55 1.72; H8 3.22 0.50 2.04; H9 4.16 -1.07 2.03; Ni(s) -0.84 0.43 0.06; Ni(s) 1.88 -2.23 0.12; Ni(s) 3.49 -0.32 -0.30"}, "run_times": ["a search for a fragment's poses with the learned potential PET-MAD (81 atoms): 536 s on 16 vCPUs (AMD EPYC).", "relaxations with a learned potential, and not DFT (81 atoms): 17 s on one shared H100.", "rev-vdW-DF2 relaxation of a slab, 6 runs (72 to 81 atoms): 23 to 371 s each on 16 vCPUs (AMD EPYC, Intel Xeon).", "rev-vdW-DF2 single point on a slab, with a search for lower electronic states, 3 runs (72 to 81 atoms): 21 to 253 s each on 16 vCPUs (AMD EPYC).", "r²SCAN+rVV10 single point on a slab, with a search for lower electronic states, 2 runs (72 to 81 atoms): 89 to 109 s each on 16 vCPUs (AMD EPYC).", "optB88-vdW single point on a slab, with a search for lower electronic states, 2 runs (72 to 81 atoms): 32 to 54 s each on 16 vCPUs (AMD EPYC).", "RPBE single point on a slab, with a search for lower electronic states, 2 runs (72 to 81 atoms): 26 to 49 s each on 16 vCPUs (AMD EPYC).", "rev-vdW-DF2 force constants of an adsorbate by finite differences in the DFT code, 2 runs (81 atoms): 293 to 690 s each on 16 vCPUs (AMD EPYC, Intel Xeon)."]}